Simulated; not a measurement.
{"formula": "MoSe2", "space_group": "P6_3/mmc", "property": "the electronic and static permittivities, Born charges and optical vibrations at Γ", "method": {"name": "the dielectric response, starting from the crystal as relaxed in HSE06+D3", "program": "our DFT code", "run_in": "HSE06+D3", "as_run": ["Our DFT code calculated the response to a field and the vibrations at Γ by perturbation theory in HSE06+D3, for the relaxed crystal. The force constants come from a coarser k-mesh than usual, and are corrected by the change that r²SCAN shows between the two."], "by_quantity": ["birefringence: HSE06+D3, of the electrons alone, at long wavelengths; in size", "refractive index: HSE06+D3, of the electrons alone, at long wavelengths"], "in_general": "Perturbation theory gives the electronic permittivity and, except in most magnets, the Born charges. Where it can't take the ground state's functional, another stands in. Harmonic vibrations give the ions' part. Against measurements, r²SCAN's electronic permittivity was typically 5% off (HSE06's 2%), at worst 31% high or 66% low, and the top frequency 3%. Across 120 crystals, r²SCAN's static permittivity was typically 4% off below 20, and 21% above. Our DFT code gives the electrons' response and force constants. A repeat uses VASP. Our own scripts take slopes where runs give only forces or Berry phases, impose symmetry and sum rules, find the modes, and apply Gonze and Lee's formulas."}, "notes": ["Our DFT code calculated the response to a field and the vibrations at Γ by perturbation theory in HSE06+D3, for the relaxed crystal. The force constants come from a coarser k-mesh than usual, and are corrected by the change that r²SCAN shows between the two."], "values": {"electronic_permittivity": 13.32, "static_permittivity": 13.7, "refractive_index": 3.649, "birefringence": 1.112, "lowest_optical_vibration_at_Γ_in_cm⁻¹": 36, "highest_vibration_at_Γ_without_the_longitudinal_shift_in_cm⁻¹": 378, "highest_vibration_at_Γ_with_the_longitudinal_shift_in_cm⁻¹": 378}, "structure": {"cell": {"a": 3.231, "c": 12.493}, "sites": [["Mo", "2c", "1/3", "2/3", 0.25], ["Se", "4f", "1/3", "2/3", 0.6175]], "relaxed_in": "HSE06+D3", "starting_structure": "a calculated one from the Materials Project"}, "notes_on_the_results": {"notes": ["Electronic permittivity ε∞, with the ions held: 15.86 in the plane of a and b and 8.24 along c, with a mean of 13.32. Well below the gap and above the vibrations, the mean gives a refractive index of 3.649, and the birefringence is 1.112, with the lower index for a field along c.", "Born charges in e, as means over directions: Mo −1.64 (principal values −1.92, −1.92 and −1.07), Se +0.82 (principal values +0.54, +0.96 and +0.96).", "Static permittivity, with the ions free and the cell held: 16.4 in the plane of a and b and 8.36 along c, with a mean of 13.7. Of the 0.43 that the ions add to the mean, 0.39 comes from the vibration at 305 cm⁻¹ (kinetic energy 62% Mo and 38% Se) and 0.04 from that at 375 cm⁻¹ (62% Mo and 38% Se). The polar vibrations' mean frequency, weighted by what each adds and taken over inverse squares, is 310 cm⁻¹.", "Optical vibrations at Γ, without the longitudinal shift, in cm⁻¹: 36 (×2), 60, 179 (×2), 182 (×2), 256, 264, 305 (×2), 305* (×2), 375*, 378. Those marked * are infrared-active. The lowest one's kinetic energy is 62% Se and 38% Mo, and the highest one's 61% Mo and 39% Se. With the field that a long polar wave brings, the polar vibrations reach 377 cm⁻¹ at most, so the highest frequency is still the 378 of one that isn't polar."]}, "run_times": {"this_calculation": ["Our DFT code, HSE06+D3 DFPT Γ-point phonons with their ground state (6 atoms, 128 k-points): 2.4 min on 16 vCPUs (Intel Xeon).", "Our DFT code, r²SCAN DFPT Γ-point phonons with their ground state (6 atoms, 128 k-points): 59 s on 4 vCPUs (Intel Xeon).", "Our DFT code, r²SCAN DFPT Γ-point phonons with their ground state (6 atoms, 243 k-points): 61 s on 16 vCPUs (Intel Xeon).", "Our DFT code, HSE06 single point (6 atoms, 72 k-points): 16 s on 16 vCPUs (Intel Xeon).", "Our DFT code, HSE06 DFPT permittivity and Born charges with their ground state (6 atoms, 72 k-points, 576-point k-mesh for the field's response in a reduced basis, 50-point k-mesh for the exact exchange in that response): 11 min on 32 vCPUs (AMD EPYC).", "Together these used 6.7 vCPU-hours."]}}